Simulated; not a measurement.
{"formula": "Ti2RhIr5", "space_group": "Amm2", "property": "orbital make-up of the electronic states", "method": {"name": "r²SCAN, with Löwdin's projections of the states", "program": "our DFT code", "known_error": "In our tests on 61 crystals, our DFT code and VASP agreed within 0.05 eV on a centre and 1 point on a share nine times in ten, but another choice of orbitals often changes a share by 10 to 60% of itself, and typically moves a centre by 0.1 eV, or by 0.3 for an early metal's d and 0.7 for a metal's p."}, "notes": ["Our DFT code projects the states on free atoms' orbitals, made orthogonal by Löwdin's method, and our own script averages over energy, so counts and shares are approximate.", "A shell's centre is the mean energy of the middle 80% of its filled states, over all its element's atoms, and its marks are the means around their 10% and 90% points. Its count includes its share of the bonds, so a formally empty shell has one too.", "Energies are from the Fermi level, and states are counted down to −12 eV, or −17 for Ti 3d. A shell may have gaps between its marks, so its centre is a mean and needn't be a level. Weight in a distant band can pull a mark far out, and the centre too.", "Densities of states are of both spins, and are converged to about 5%, except beside narrow peaks and in dips. Those at the Fermi level are averaged over about 0.1 eV, so beside a steep edge they take in its tail.", "The rest of the states lies in shells that aren't named, such as most elements' outer s, or in no orbital, as between the atoms. Most metals' empty p shells aren't projected on, so their neighbours' counts and shares take in part of that weight.", "These states are calculated without spin–orbit coupling, which would split Ir 5d."], "caution": "The crystal's structure or ground state is in some doubt; see the notes after the results.", "structure": {"cell": {"a": 4.387, "b": 5.49, "c": 9.481}, "sites": [["Ti", "2a", 0, 0, 0], ["Ti", "2b", 0.5, 0, 0.3314], ["Rh", "2a", 0, 0, 0.4991], ["Ir", "2b", 0.5, 0, 0.8321], ["Ir", "4d", 0, 0.249, 0.7476], ["Ir", "4e", 0.5, 0.2479, 0.5825]], "relaxed_in": "r²SCAN", "starting_structure": "a calculated one from the Open Quantum Materials Database"}, "values": {"filled_shells": {"Ti 3d": {"electrons_per_atom": 2.8, "centre_eV": -2.51, "lower_mark_eV": -5.7, "upper_mark_eV": -0.4}, "Rh 4d": {"electrons_per_atom": 8.2, "centre_eV": -3.02, "lower_mark_eV": -5.5, "upper_mark_eV": -0.9}, "Ir 5d": {"electrons_per_atom": 7.9, "centre_eV": -3.35, "lower_mark_eV": -5.8, "upper_mark_eV": -0.8}}, "states_at_the_fermi_level_per_eV_per_atom": 0.7, "mean_states_per_eV_per_atom_in_ranges_from_the_fermi_level": {"−1.5 to 0 eV": 1.04, "−0.3 to 0 eV": 0.85, "0 to 0.3 eV": 0.69, "0 to 1.5 eV": 0.53}, "shares_at_the_fermi_level_percent": {"Ir 5d": 43, "Ti 3d": 31, "Rh 4d": 9, "the rest": 17}, "states_at_the_fermi_level_per_eV_per_atom_of_its_element": {"Ti 3d": 0.87, "Rh 4d": 0.49, "Ir 5d": 0.49}}, "ground_state": {"method": "r²SCAN", "program": "our DFT code", "energy_above_hull_meV_per_atom": 48, "magnetic_order": "none"}, "notes_on_the_results": {"notes": ["Within 1.5 eV of the Fermi level the density of states, per eV and atom and averaged over about 0.1 eV, is highest (1.28) at −0.95 eV. Within 1.5 eV of the Fermi level it is lowest (0.39) at +0.50 eV.", "The remaining notes are on the crystal's structure and ground state.", "Another structure of this formula, one from Alexandria in space group Pbam, lies 48 meV per atom below the crystal."]}, "run_times": {"this_property": ["Our DFT code, r²SCAN single point with density of states (8 atoms, 8×8×8 k-mesh, 2,940-point k-mesh for the density of states): 92 s on 16 vCPUs (Intel Xeon)."]}}